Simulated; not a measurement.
{"formula": "BiCu2Se3", "space_group": "Cc", "property": "relaxed structure and formation energy", "method": {"name": "r²SCAN+rVV10", "program": "dft"}, "notes": ["A learned potential took the relaxation's first steps, and DFT finished it. No distortion of lower symmetry was looked for, except any that an order of spins or orbitals brings, so the crystal may be unstable against one.", "The values with spin–orbit coupling rest on a further run, with no atom moved. All the others leave it out. In our tests on four compounds of Pb, formation energies lay 0.12 eV per atom below measured enthalpies on average without the coupling, and 0.03 below with it.", "The hull is built from a list of measured and predicted phases of these elements, in the same method. Most of those were relaxed by a learned potential and then loosely by DFT, which in a few left the potential's cell as it was.", "In our tests the cohesive energies of 22 transition metals missed by 0.4 eV per atom on average, and a compound carries its elements' errors in proportion.", "Without spin–orbit coupling, which lowers free atoms of Tl, Pb, Bi and Po, the cohesive energy is too high.", "The states at the Fermi level are averaged over about 0.1 eV.", "A label such as Cu1 counts that element's sites, in the structure's order.", "The formation energy is relative to rhombohedral Bi, fcc Cu and trigonal Se.", "Our list of phases has no other structure of this formula, so none was compared."], "values": {"formation_energy_eV_per_atom": -0.214, "energy_above_hull_meV_per_atom": 76, "cohesive_energy_eV_per_atom": 3.37, "band_gap_eV": 0.0, "states_at_fermi_level_per_eV_per_atom": 0.62, "unenhanced_sommerfeld_coefficient_mJ_per_K2_per_mol_of_atoms": 1.45, "density_g_per_cm3": 6.75, "volume_Å3_per_atom": 23.5, "magnetic_order": "none", "formation_energy_with_spin_orbit_eV_per_atom": -0.186, "band_gap_with_spin_orbit_eV": 0.0, "states_at_fermi_level_with_spin_orbit_per_eV_per_atom": 0.61, "dimensions_of_bonding": 3, "is_polar": true, "nearest_neighbours_Å": {"Cu–Se": 2.37, "Bi–Se": 2.72}, "neighbours": {"Bi": "4 Se at 2.72 to 3.07 Å [BiSe₄, with angles of 97 to 141°]", "Cu1": "4 Se at 2.37 to 2.42 Å [CuSe₄ tetrahedron, angles 98 to 118°]", "Cu2": "4 Se (1 at 2.37, 2 at 2.39 and 1 at 2.41 Å) [CuSe₄ tetrahedron, angles 94 to 121°]", "Se1": "3 Cu (1 at 2.37 and 2 at 2.39 Å) and 1 Bi at 2.77 Å", "Se2": "2 Cu at 2.41 and 2.42 Å (123° apart) and 2 Bi at 2.72 and 3.07 Å", "Se3": "3 Cu (1 at 2.37, 1 at 2.38 and 1 at 2.39 Å) and 1 Bi at 2.76 Å"}, "shortest_distances_of_other_pairs_Å": {"Bi–Cu": 3.59, "Cu–Cu": 3.82}, "lowest_mixture_of_other_formulas": [{"formula": "Bi2Se3", "space_group": "R-3m", "share_of_atoms": 0.417, "formation_energy_eV_per_atom": -0.439, "structure_is_from": "the Materials Project"}, {"formula": "Cu3Se2", "space_group": "P-42_1m", "share_of_atoms": 0.417, "formation_energy_eV_per_atom": -0.182, "structure_is_from": "the Materials Project"}, {"formula": "CuSe", "space_group": "P-3m1", "share_of_atoms": 0.167, "formation_energy_eV_per_atom": -0.189, "structure_is_from": "our own calculations"}], "energy_above_that_mixture_meV_per_atom": 76}, "structure": {"cell": {"a": 6.571, "b": 13.74, "c": 6.523, "beta": 106.7}, "sites": [["Bi", "4a", 0, 0.0976, 0], ["Cu", "4a", 0.0209, 0.4274, 0.9585], ["Cu", "4a", 0.026, 0.2648, 0.4609], ["Se", "4a", 0.3898, 0.2155, 0.5857], ["Se", "4a", 0.3935, 0.3849, 0.0667], ["Se", "4a", 0.4342, 0.081, 0.0804]], "relaxed_in": "r²SCAN+rVV10", "before_relaxation": {"source": "a calculated one from the Alexandria database", "space_group": "Cc", "cell": {"a": 6.955, "b": 13.422, "c": 6.808, "beta": 109.13}, "sites": [["Bi", "4a", 0, 0.0947, 0], ["Cu", "4a", 0.0001, 0.424, 0.9586], ["Cu", "4a", 0.0085, 0.2618, 0.4592], ["Se", "4a", 0.3653, 0.2177, 0.59], ["Se", "4a", 0.3658, 0.3859, 0.0726], ["Se", "4a", 0.4207, 0.0815, 0.0868]]}}, "notes_on_the_results": {"notes": ["Through its 4 Se, Bi shares corners with 2 Bi (Bi–Se–Bi 94°) and 10 Cu. Through its 4 Se, each Cu shares corners with 5 Bi and 7 Cu (Cu–Se–Cu 107 to 125°).", "No lower state came from starting with parallel or opposed spins."], "on_the_method": {"known_error": "On compounds with a large volume per atom in our tests, it missed measured formation enthalpies by 0.06 eV per atom and volumes by 1.7% on average. Its competing phases and elements may have used any of our builds. Put on one zero, their energies agreed within 0.13 meV per atom in nine of ten, but about one magnetic run in fifty ended in another state."}}, "run_times": {"relaxation_and_ground_state": ["The learned potential PET-MAD, first guess at the structure, which DFT may not use (12 atoms): 13 s on 4 vCPUs (AMD EPYC).", "r²SCAN+rVV10 single point (12 atoms, 36 k-points, spin-polarised): 49 s on 4 vCPUs (Intel Xeon).", "r²SCAN+rVV10 single point, 11 runs: from 15 s (12 atoms, 135 k-points, spin-polarised, light settings) to 71 s (24 atoms, 72 k-points, spin-polarised, light settings) on 16 vCPUs, summing to 6.0 min.", "r²SCAN+rVV10 relaxation (12 atoms, 135 k-points, 8 steps): 27 s on 16 vCPUs (AMD EPYC).", "r²SCAN+rVV10 single point with band energies (12 atoms, 192 k-points, bands at 248 k-points): 59 s on 16 vCPUs (Intel Xeon).", "r²SCAN+rVV10 single point with density of states (12 atoms, 80 k-points, 640-point k-mesh for the density of states): 33 s on 16 vCPUs (Intel Xeon).", "r²SCAN+rVV10+SOC single point with density of states (12 atoms, 80 k-points, 640-point k-mesh for the density of states): 4.5 min on 16 vCPUs (Intel Xeon).", "Together these used 3.4 vCPU-hours."]}}